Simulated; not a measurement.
{"series": "On bare anatase TiO₂(101), one Ti atom takes one CF₃COO after another", "what_changes": "their number", "about": "These values are gathered from the members' own records, and the series may have further members that aren't given here. A pair of members is compared in the methods that have both. The methods disagree on it if two put it in opposite orders, each by more than any stated margin, and it's otherwise too close to tell if one is within that margin. Signs are counted likewise. A percentage is null where the mean size is within the margin. Agreement between methods doesn't show that they're right.", "quantities": [{"quantity": "the energy to take up the last ligand from its acid, in eV", "methods_and_checks": ["A model of a step in thermal atomic layer etching. Materials and reagents are varied systematically, so this pair needn't be a known or workable etch. Each value is the energy of its equation's right side less the left, so a large positive one is a very unfavourable step. What isn't in square brackets is a gas. Each gas is the one written molecule, though some would condense or form dimers, as those of Al and Ga do strongly. Plane-wave PAW DFT, with no zero-point terms. Learned potentials proposed the structures, r²SCAN+rVV10 converged them, and any other method is a single point on those. RPBE has no dispersion term, so can put a state that dispersion binds, as it does a large adsorbed molecule, far too high. This sort missed our check against whether acetylacetone etches oxide powders continuously, a little or not at all, which tests only an order. Over 9 cases, the energy of an atom's whole removal from one flat face in r²SCAN+rVV10 put 7 of 20 like pairs (35%) in the measured order, where the mark was 75% and chance gives 50%. So these energies alone don't tell which oxides an acid etches. No other acid was tested. Split afterwards, 4 of 6 pairs of one valence were right, but only 3 of the other 14. The likely reason is that these energies lack the entropy of the gas that is used up, and so favour a metal that takes more ligands. With two or more ligands on the atom, one search alone can miss a far lower form. "], "members": [{"member": "1", "note": "[surface] + CF₃COOH → [Ti with 1 CF₃COO, 1 H].", "r²SCAN+rVV10": -1.54, "HSE06-D3(BJ)": -1.41, "rev-vdW-DF2": -1.23, "RPBE": -0.29, "ωB97M-V": -1.5}, {"member": "2", "note": "[Ti with 1 CF₃COO, 1 H] + CF₃COOH → [Ti with 2 CF₃COO, 2 H]. With 2 CF₃COO, 1 of the surface's own O has changed site. That state's energy includes this, on which the methods can differ much.", "r²SCAN+rVV10": -1.48, "HSE06-D3(BJ)": -1.29, "rev-vdW-DF2": -1.21, "RPBE": -0.17, "ωB97M-V": -1.43}, {"member": "3", "note": "[Ti with 2 CF₃COO, 2 H] + CF₃COOH → [Ti with 3 CF₃COO, 3 H]. With 2 CF₃COO, 1 of the surface's own O has changed site. That state's energy includes this, on which the methods can differ much. With 3 CF₃COO, 1 of the surface's own O has changed site. That state's energy includes this, on which the methods can differ much. With 3 CF₃COO, a ligand is mainly bonded to a neighbouring Ti atom.", "r²SCAN+rVV10": -0.86, "HSE06-D3(BJ)": -0.66, "rev-vdW-DF2": -0.51, "RPBE": 0.61, "ωB97M-V": -0.81}, {"member": "4", "note": "[Ti with 3 CF₃COO, 3 H] + CF₃COOH → [Ti with 4 CF₃COO, 4 H]. With 3 CF₃COO, 1 of the surface's own O has changed site. That state's energy includes this, on which the methods can differ much. With 3 CF₃COO, a ligand is mainly bonded to a neighbouring Ti atom. With 4 CF₃COO, the Ti atom has moved 3.0 Å from its site, and is already partly removed. By a learned potential, the surface with 4 CF₃COO on its Ti atom and 4 H on its O atoms is metastable by about 0.4 eV. Its own record lists a doubt.", "r²SCAN+rVV10": -1.28, "HSE06-D3(BJ)": -1.28, "rev-vdW-DF2": -1.2, "RPBE": -0.82, "ωB97M-V": -1.4}], "agreement": {"margin": 0.03, "all methods but RPBE": {"on_each_member's_sign": {"agree": 4, "disagree": 0}, "on_each_pair's_order": {"agree": 3, "disagree": 0, "too_close_to_tell": 3}}, "all methods": {"on_each_member's_sign": {"agree": 3, "disagree": 1}, "on_each_pair's_order": {"agree": 3, "disagree": 2, "too_close_to_tell": 1}}, "HSE06-D3(BJ) against r²SCAN+rVV10": {"on_each_member's_sign": {"agree": 4, "disagree": 0}, "on_each_pair's_order": {"agree": 5, "disagree": 0, "too_close_to_tell": 1}, "mean_difference": 0.13, "mean_absolute_difference_as_percent_of_the_mean_size": 10.1, "mean_absolute_difference_in_changes_between_members_as_percent_of_their_mean_size": 29.5}, "rev-vdW-DF2 against r²SCAN+rVV10": {"on_each_member's_sign": {"agree": 4, "disagree": 0}, "on_each_pair's_order": {"agree": 3, "disagree": 0, "too_close_to_tell": 3}, "mean_difference": 0.253, "mean_absolute_difference_as_percent_of_the_mean_size": 19.6, "mean_absolute_difference_in_changes_between_members_as_percent_of_their_mean_size": 37.9}, "ωB97M-V against r²SCAN+rVV10": {"on_each_member's_sign": {"agree": 4, "disagree": 0}, "on_each_pair's_order": {"agree": 5, "disagree": 0, "too_close_to_tell": 1}, "mean_difference": 0.005, "mean_absolute_difference_as_percent_of_the_mean_size": 5.0, "mean_absolute_difference_in_changes_between_members_as_percent_of_their_mean_size": 23.2}, "RPBE against r²SCAN+rVV10": {"on_each_member's_sign": {"agree": 3, "disagree": 1}, "on_each_pair's_order": {"agree": 4, "disagree": 2}, "mean_difference": 1.12, "mean_absolute_difference_as_percent_of_the_mean_size": 87.0, "mean_absolute_difference_in_changes_between_members_as_percent_of_their_mean_size": 137.9}}}]}